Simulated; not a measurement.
{"formula": "Ba2Mg5Ag3", "space_group": "Ibam", "property": "plasma frequency and Fermi velocity", "method": {"name": "r²SCAN", "program": "The DFT code and BoltzTraP2 26.3.1", "known_error": "In our tests on 28 metals, its plasma frequencies missed the measured ones by 13% in the median and were mostly too high, most of all in the magnets Fe and FeSn, at 1.7 and 2.6 times the measured."}, "notes": ["BoltzTraP2 interpolated the bands from 13200 irreducible k-points. The sums over the Fermi surface are at 300 K, without spin–orbit coupling. The plasma frequency is Drude's, unscreened. All electrons are taken to have one mean free path λ, which isn't calculated. Correlations that make electrons heavier are left out."], "values": {"plasma_frequency_eV": 3.41, "rms_fermi_velocity_1e5_m_per_s": 4.26, "resistivity_times_mean_free_path_1e-16_ohm_m2": 20.7, "lowest_plasma_frequency_eV": 2.99, "highest_plasma_frequency_eV": 3.61, "resistivity_times_mean_free_path_along_best_axis_1e-16_ohm_m2": 18.2, "resistivity_times_mean_free_path_along_worst_axis_1e-16_ohm_m2": 27.6}, "structure": {"cell": {"a": 11.335, "b": 14.715, "c": 6.737}, "sites": [["Ba", "8j", 0.2273, 0.3783, 0], ["Mg", "4a", 0, 0, 0.25], ["Mg", "8g", 0, 0.2139, 0.25], ["Mg", "8j", 0.1065, 0.6285, 0], ["Ag", "4b", 0.5, 0, 0.25], ["Ag", "8j", 0.1456, 0.1122, 0]], "relaxed_in": "r²SCAN", "starting_structure": "a calculated one from the Alexandria database"}, "ground_state": {"method": "r²SCAN", "program": "dft", "energy_above_hull_meV_per_atom": 65, "magnetic_order": "none"}, "notes_on_the_results": {"notes": ["The plasma frequency is 3.61 eV along c, 3.60 along b and 2.99 along a, with a root mean square of 3.41. On their own k-mesh, these sums have 0.69 states per eV and atom at the Fermi level.", "The resistivity times λ is 18.2 × 10⁻¹⁶ Ω m² along c, 18.6 along b and 27.6 along a, with a harmonic mean of 20.7."]}, "run_times": {"this_property": ["r²SCAN single point with band energies, 33 runs (20 atoms, 96 k-points): from 25 s (bands at 31 k-points) to 4.9 min (bands at 880 k-points) on 16 vCPUs, summing to 49 min.", "BoltzTraP2, band interpolation and Boltzmann transport, 5 runs (20 atoms, 10 bands): from 3 s (31 irreducible k-points) to 12 s (1,408 irreducible k-points) on 4 vCPUs (Intel Xeon), summing to 26 s.", "BoltzTraP2, band interpolation and Boltzmann transport, 2 runs (20 atoms, 10 bands): 70 s (4,508 irreducible k-points) and 19 min (13,200 irreducible k-points) on 32 vCPUs.", "Together these used 24 vCPU-hours."]}}